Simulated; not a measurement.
{"formula": "NdY2In3Se6", "space_group": "C2/m", "property": "band gap", "method": {"name": "HSE06, without phonons or spin–orbit coupling", "program": "our DFT code", "known_error": "In our tests on six semiconductors with 4f electrons in the core, HSE06's gap was narrower than the measured one, mostly an edge of absorption, by 0.35 eV on average and by up to 0.6."}, "notes": ["Real 4f levels can lie within the gap, and absorb light below it.", "The gap with spin–orbit coupling isn't calculated, since our PAW files with 4f electrons in the core are only scalar-relativistic.", "Spin–orbit coupling, which is left out, may narrow this gap.", "Coordinates of k are in the reciprocal axes of the conventional cell.", "The remaining notes are on the crystal's structure and ground state.", "Nd is calculated as trivalent, with its 4f electrons held in the core, so their moment and levels are left out. Its PAW file is pslibrary's, regenerated with an added f projector that was set by agreement with VASP."], "values": {"band_gap_eV": 1.1, "gap_type": "indirect", "valence_top_at": "zone-boundary point k = (0, 0, 0.5)", "conduction_bottom_at": "zone-boundary point k = (0.5, 0.5, −0.5)", "least_direct_gap_eV": 1.64, "least_direct_gap_at": "zone-boundary point k = (0, 0, 0.5)", "band_gap_with_spin_orbit_eV": null}, "structure": {"cell": {"a": 7.195, "b": 12.455, "c": 8.03, "beta": 107.35}, "sites": [["Nd", "2a", 0, 0, 0], ["Y", "4g", 0, 0.3333, 0], ["In", "2d", 0, 0.5, 0.5], ["In", "4h", 0, 0.1651, 0.5], ["Se", "4i", 0.2716, 0, 0.7893], ["Se", "8j", 0.242, 0.1709, 0.2135]], "relaxed_in": "r²SCAN+rVV10", "starting_structure": "a calculated one from the Alexandria database"}, "ground_state": {"method": "r²SCAN+rVV10", "program": "our DFT code", "energy_above_hull_meV_per_atom": 59, "band_gap_eV": 0.79, "magnetic_order_without_4f_moments": "none"}, "run_times": {"this_property": ["Our DFT code, HSE06 single point with band energies (12 atoms, 48 k-points, bands at 3 k-points): 1.9 min on 16 vCPUs (AMD EPYC)."]}}